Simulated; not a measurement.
{"formula": "Ti2CS", "space_group": "P6_3/mmc", "property": "a first look at the mean thermal expansion and, from orthorhombic up, each axis's", "method": {"name": "quasi-harmonic phonons in a learned potential, starting from the crystal as relaxed in r²SCAN", "program": "the learned potential PET-OMat", "settings": {"potential": "PET-OMat"}, "run_in": "PET-OMat", "by_quantity": ["bulk modulus: PET-OMat, Reuss's bound at 300 K, on a structure that the potential relaxed and DFT didn't", "Grüneisen parameter: PET-OMat, quasi-harmonic to first order, on a structure that the potential relaxed and DFT didn't, at 300 K", "heat capacity: PET-OMat, quasi-harmonic to first order, at constant pressure, on a structure that the potential relaxed and DFT didn't, at 300 K", "linear thermal expansion: PET-OMat, quasi-harmonic to first order, on a structure that the potential relaxed and DFT didn't, at 300 K; a mean over directions", "mean linear thermal expansion: PET-OMat, quasi-harmonic to first order, on a structure that the potential relaxed and DFT didn't; a mean over directions"], "in_general": "The potential, not DFT, relaxes the crystal, whose phonons are calculated with it pulled and pushed. Grüneisen's relation gives the expansion, at the volume of 0 K. A potential's phonons can change erratically with strain. Which axis expands most is often wrong. The potential gives the forces and stresses. Our own scripts relax the crystal and take its compliance and force constants by finite differences, phonopy interpolates those, and the scripts sum over the modes.", "caveats": ["This first-order formula was chosen here over the full quasi-harmonic one because it matched measured expansions better, and this crystal may have been among those compared."]}, "values": {"mean_linear_thermal_expansion_at_300_K_by_a_learned_potential_in_10⁻⁶/K": 7.6, "mean_linear_thermal_expansion_from_300_to_1000_K_by_a_learned_potential_in_10⁻⁶/K": 8.9, "mean_Grüneisen_parameter_at_300_K_by_a_learned_potential": 1.55, "thermal_pressure_coefficient_at_300_K_by_a_learned_potential_in_MPa/K": 4.0, "Reuss_bulk_modulus_at_300_K_by_a_learned_potential_in_GPa": "175.9 (and 175.5 at 0 K without vibrations)", "heat_capacity_at_constant_pressure_at_300_K_by_a_learned_potential_in_J/(K·mol_of_atoms)": 19.8, "thermal_expansion_along_a_at_300_K_by_a_learned_potential_in_10⁻⁶/K": 5.2, "thermal_expansion_along_b_at_300_K_by_a_learned_potential_in_10⁻⁶/K": 5.2, "thermal_expansion_along_c_at_300_K_by_a_learned_potential_in_10⁻⁶/K": 12.3}, "structure": {"cell": {"a": 3.203, "c": 11.222}, "sites": [["Ti", "4f", "1/3", "2/3", 0.599], ["C", "2a", 0, 0, 0], ["S", "2c", "1/3", "2/3", 0.25]], "relaxed_in": "r²SCAN", "starting_structure": "a measured one from the Crystallography Open Database"}, "notes_on_the_results": {"notes": ["Thermal expansion, quasi-harmonic to first order, in the learned potential PET-OMat, which learned PBE. The potential itself relaxed the crystal, to 12.50 Å³ per atom, and every value here is for that structure, which DFT didn't relax. The phonons are on a dense mesh, with the crystal pulled and pushed a little. The axes are those of its cell in P6_3/mmc, with a = 3.21 and c = 11.24 Å. The values along them are very unsure: the length of our pulls alone can part two equivalent directions by 10 × 10⁻⁶/K, as it did when hcp Zr was treated as orthorhombic. It leaves out electrons, spins, defects, melting and other changes of phase, and any anharmonicity beyond the modes' shift with strain.", "At 300 K the mean linear coefficient is 7.6 × 10⁻⁶/K: 5.2 across c and 12.3 along c. The mean coefficient is 2.5 at 100 K, 6.0 at 200 K, 8.3 at 400 K, 8.7 at 500 K, 9.1 at 700 K, 9.3 at 1000 K and 9.4 at 1300 K, and averages 8.9 from 300 to 1000 K. The modes and the stiffness are kept as at 0 K, so a real crystal's coefficient usually rises further when hot.", "At 300 K the coefficient is the mean Grüneisen parameter, 1.55, times the heat capacity, 2.59 J/(K cm³), over three times the bulk modulus, 175.7 GPa by Reuss's bound, all at the volume that zero-point motion gives at 0 K. The first two multiply to the thermal pressure coefficient, by which the pressure rises at fixed volume: 4.00 MPa/K.", "The lowest third of the modes, at 215 cm⁻¹ on average and with 81% of their kinetic energy on Ti, have a Grüneisen parameter of 1.40, and add 2.7 × 10⁻⁶/K to the mean coefficient. For the middle third (305 cm⁻¹, 55% on Ti) those are 1.78 and 3.1, and for the highest (521 cm⁻¹, 70% on C) 1.44 and 1.8.", "If the cell were held, the thermal pressure would grow by 3.46 across c and 5.28 along c, in MPa/K. The compliances that turn that into strain, at the volume of 0 K, are S₁₁ + S₁₂ = 2.95, S₁₃ = −0.95 and S₃₃ = 3.58 per TPa.", "Zero-point motion changes the static crystal's volume by +0.70%, and warming to 300 K by a further +0.36%. That takes the bulk modulus from the static crystal's 175.5 GPa to 175.9. The heat capacity at 300 K is 19.6 J/(K·mol of atoms) at constant volume, and 19.8 at constant pressure."], "on_the_method": {"caveats": ["The phonons are on a dense mesh, with the crystal pulled and pushed a little. The axes are those of its cell in P6_3/mmc, with a = 3.21 and c = 11.24 Å. The values along them are very unsure: the length of our pulls alone can part two equivalent directions by 10 × 10⁻⁶/K, as it did when hcp Zr was treated as orthorhombic. It leaves out electrons, spins, defects, melting and other changes of phase, and any anharmonicity beyond the modes' shift with strain."]}}, "run_times": {"this_calculation": ["The learned potential PET-OMat, relaxation (8 atoms): 10 s on 4 vCPUs (AMD EPYC).", "The learned potential PET-OMat, relaxation, and quasi-harmonic phonons in supercells (8-atom unit cell): 72 s on 4 vCPUs (AMD EPYC).", "Together these used 5.5 vCPU-minutes."]}}